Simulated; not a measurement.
{"formula": "BaNi4Sb12", "space_group": "Im-3", "property": "electric field gradients and quadrupole couplings", "method": {"name": "r²SCAN", "program": "our DFT code", "known_error": "In our tests on 74 crystals, 83 quadrupole couplings of various elements lay typically 10% from the measured ones, and within 25% four times in five, though small ones can be far off."}, "notes": ["The gradients are for atoms at rest. Vzz is the tensor's principal value of largest size. A coupling is the size of eQVzz/h, for the isotope's tabulated quadrupole moment Q (Stone, IAEA, INDC(NDS)-0833, 2021).", "Spin–orbit coupling is left out, which can move the gradients at and beside Sb. In our tests it moved some heavy elements' by next to nothing, and Bi's in Bi₂Se₃ by over half.", "The gradient at Ni is less sure than the known error says. In our repeats of gradients over 0.3 × 10²¹ V/m² that passed our other checks, our DFT code's and VASP's sizes differed by over a quarter at 17 of 48 sites of Ni and 12 of 44 of Ir, against 4% of all others."], "caution": "Some of these results are doubtful; see the notes after them.", "values": {"sites": {"Ba": {"Vzz_1e21_V_per_m2": 0.0}, "Ni": {"Vzz_1e21_V_per_m2": -0.61, "asymmetry": 0.0, "isotope": "61Ni", "quadrupole_coupling_size_MHz": 2.39, "highest_NQR_line_MHz": 1.19}, "Sb": {"Vzz_1e21_V_per_m2": -8.81, "asymmetry": 0.48, "Vzz_axis": "along ⟨100⟩", "isotope": "121Sb", "quadrupole_coupling_size_MHz": 116, "highest_NQR_line_MHz": 33.3}}}, "structure": {"cell": {"a": 9.315}, "sites": [["Ba", "2a", 0, 0, 0], ["Ni", "8c", 0.25, 0.25, 0.25], ["Sb", "24g", 0, 0.1626, 0.3423]], "relaxed_in": "r²SCAN", "starting_structure": "a calculated one from the Alexandria database"}, "ground_state": {"method": "r²SCAN", "program": "our DFT code", "energy_above_hull_meV_per_atom": 52, "magnetic_order": "none"}, "notes_on_the_results": {"notes": ["By Löwdin's projections, Sb's p orbital along the axis of Vzz holds 1.19 electrons, and the two across it 1.06 each on average. These counts move charge from anions to cations, so they compare only between sites with like neighbours, and to about 0.03 electron. In our tests an imbalance of under 0.2 electron followed the gradient poorly.", "At Ni, a coarser mesh of k-points may change the gradient by up to a quarter, or by 0.04 × 10²¹ V/m² where it is small."]}, "run_times": {"this_property": ["Our DFT code, r²SCAN single point with electric field gradients (17 atoms, 8×8×8 k-mesh): 25 s on 16 vCPUs (Intel Xeon).", "Our DFT code, r²SCAN single point with electric field gradients (17 atoms, 6×6×6 k-mesh): 30 s on 4 vCPUs (Intel Xeon).", "Our DFT code, r²SCAN single point (17 atoms, 6×6×6 k-mesh): 52 s on 4 vCPUs (Intel Xeon).", "Together these used 12 vCPU-minutes."]}}